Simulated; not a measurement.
{"formula": "Nb4Co5Sb5", "space_group": "I-4", "property": "relaxed structure and formation energy", "method": {"name": "r²SCAN", "program": "dft", "known_error": "On compounds other than oxides and halides in our tests, it missed measured formation enthalpies by 0.06 eV per atom and volumes by 1.6% on average. Its competing phases and elements may have used one too. Put on one zero, their energies agreed within 0.13 meV per atom in nine of ten, but about one magnetic run in fifty ended in another state."}, "notes": ["A learned potential took the relaxation's first steps, and DFT finished it. No distortion of lower symmetry was looked for, except any that an order of spins or orbitals brings, so the crystal may be unstable against one.", "The values with spin–orbit coupling rest on a further run, with no atom moved. All the others leave it out.", "The hull is built from a list of measured and predicted phases of these elements, in the same method. Most of those were relaxed by a learned potential and then loosely by DFT, which in a few left the potential's cell as it was.", "In our tests the cohesive energies of 22 transition metals missed by 0.4 eV per atom on average, and a compound carries its elements' errors in proportion.", "A label such as Co1 counts that element's sites, in the structure's order.", "Our list of phases has no other structure of this formula, so none was compared.", "r²SCAN puts the magnetic metals Cr, Fe and Co too low in energy beside many of their compounds, so one that has been made can seem unstable, most of all where that element is among its competing phases. In our tests, the formation energies of CoSb, Co₂P, Zr₂Co, HfCo₂, FeGe, FeSi and Cr₃Si lay about 0.1 to 0.2 eV per atom above measured ones, but those of Pt's alloys with Cr or Fe (CrPt₃, FePt, FePt₃ and Fe₃Pt) lay about as far below."], "caution": "Some of these results are doubtful; see the notes after them.", "structure": {"cell": {"a": 9.275, "c": 5.918}, "sites": [["Nb", "8g", 0.0964, 0.199, 0.2553], ["Co", "2a", 0, 0, 0], ["Co", "8g", 0.1075, 0.7132, 0.4776], ["Sb", "2c", 0, 0.5, 0.25], ["Sb", "8g", 0.0913, 0.218, 0.7562]], "relaxed_in": "r²SCAN", "before_relaxation": {"source": "a calculated one from the Open Quantum Materials Database", "space_group": "I-4", "cell": {"a": 9.321, "c": 5.948}, "sites": [["Nb", "8g", 0.0965, 0.1991, 0.2551], ["Co", "2a", 0, 0, 0], ["Co", "8g", 0.1075, 0.7127, 0.4781], ["Sb", "2c", 0, 0.5, 0.25], ["Sb", "8g", 0.0909, 0.2181, 0.7562]]}}, "values": {"formation_energy_eV_per_atom": -0.366, "energy_above_hull_meV_per_atom": 0, "cohesive_energy_eV_per_atom": 4.8, "band_gap_eV": 1.18, "gap_is_direct": false, "least_direct_gap_eV": 1.36, "density_g_per_cm3": 8.32, "volume_Å3_per_atom": 18.18, "magnetic_order": "none", "formation_energy_with_spin_orbit_eV_per_atom": -0.364, "band_gap_with_spin_orbit_eV": 1.18, "least_direct_gap_with_spin_orbit_eV": 1.36, "dimensions_of_bonding": 3, "is_polar": false, "nearest_neighbours_Å": {"Nb–Co": 2.44, "Co–Sb": 2.5}, "neighbours": {"Nb": "4 Co at 2.44 to 2.55 Å and 6 Sb at 2.92 to 3.08 Å", "Co1": "4 Nb at 2.55 Å and 4 Sb at 2.62 Å", "Co2": "3 Nb (1 at 2.44, 1 at 2.51 and 1 at 2.52 Å) and 4 Sb at 2.50 to 2.59 Å", "Sb1": "4 Co at 2.59 Å and 4 Nb at 2.93 Å", "Sb2": "4 Co at 2.50 to 2.62 Å and 5 Nb at 2.92 to 3.08 Å"}, "shortest_distances_of_other_pairs_Å": {"Sb–Sb": 3.89}, "lowest_mixture_of_other_formulas": [{"formula": "Co", "share_of_atoms": 0.357}, {"formula": "NbSb2", "space_group": "C2/m", "share_of_atoms": 0.321, "formation_energy_eV_per_atom": -0.319, "structure_is_from": "the Materials Project"}, {"formula": "Nb5Sb4", "space_group": "I4/m", "share_of_atoms": 0.321, "formation_energy_eV_per_atom": -0.367, "structure_is_from": "the Materials Project"}], "energy_above_that_mixture_meV_per_atom": -145}, "notes_on_the_results": {"notes": ["The formation energy is relative to bcc Nb, ferromagnetic fcc Co (lower in r²SCAN than its usual form) and rhombohedral Sb.", "The relaxed crystal is itself among the listed phases, one from OQMD.", "No moments survive from a start with parallel spins.", "The band gap is indirect, from the zone-boundary point k = (0.5, 0, 0.5) to the zone-boundary point k = (1, 0, 0). The least direct gap lies at a point near k = (0, 0, 0.67). Here k is in the reciprocal axes of the conventional cell.", "Without spin–orbit coupling, a narrow gap in r²SCAN of a compound of Sb, Te, Hg or Tl can be too wide as well as too narrow."]}, "run_times": {"relaxation_and_ground_state": ["The learned potential PET-OMat, first guess at the structure, which DFT may not use (14 atoms): 13 s on 4 vCPUs (AMD EPYC).", "r²SCAN single point, 3 runs (14 atoms): from 14 s (32 k-points) to 25 s (160 k-points) on 4 vCPUs (AMD EPYC), summing to 63 s.", "r²SCAN relaxation (14 atoms, 32 k-points, 5 steps): 20 s on 4 vCPUs (AMD EPYC).", "r²SCAN single point with band energies, 3 runs (14 atoms, 32 k-points): from 20 s (bands at 17 k-points) to 29 s (bands at 43 k-points) on 4 vCPUs (AMD EPYC), summing to 72 s.", "r²SCAN+SOC single point with band energies (14 atoms, 32 k-points, bands at 10 k-points): 29 s on 16 vCPUs (AMD EPYC).", "Together these used 19 vCPU-minutes."]}}